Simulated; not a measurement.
{"formula": "Ti9O2N4", "space_group": "P-3c1", "property": "surface energy and work function", "of": {"face": "(1 0 -1 0)", "terminations": ["Ti2.5O2 (out of Ti3O2), with Ti3N2 at 1.50 Å beneath it as cut", "0.5 Ti (out of Ti3O2), with Ti3N2 at 1.46 Å beneath it as cut"]}, "method": {"name": "r²SCAN on a slab", "program": "dft", "known_error": "In our r²SCAN tests, work functions were 0.2 eV too low on average and up to 0.7 (37 faces of 16 crystals), and five elements' mean surface energies within 21% of measurement; compounds' are untested."}, "notes": ["The surface stress is rough: in our test on one face of a metal, it went from 0.8 to 1.9 N/m with the mesh and the thickness.", "The cut shares one plane's atoms unevenly between the two sides, and a face that ends in a whole plane can have very different values.", "The slab's two sides differ, so its energy and stress are their means, and any pair of numbers is in the order of the terminations.", "The slab is bare and stoichiometric. A learned potential (PET-OMat) chose its cut and starting positions, from which r²SCAN relaxed it, with its middle held. A reconstruction may have been missed, and no other thickness was tried."], "structure": {"cell": {"a": 5.17, "c": 14.412}, "sites": [["Ti", "6f", 0.3314, 0, 0.25], ["Ti", "12g", 0.0089, 0.3448, 0.5825], ["O", "4c", 0, 0, 0.1615], ["N", "4d", "1/3", "2/3", 0.1736], ["N", "4d", "1/3", "2/3", 0.4935]], "relaxed_in": "r²SCAN", "starting_structure": "a calculated one from the Alexandria database", "slab": {"atoms": 90, "thickness_A": 13.4, "surface_cell": {"a": 5.17, "b": 14.41, "gamma": 90.0}}}, "values": {"mean_surface_energy_J_per_m2": 2.52, "work_function_eV": [3.32, 3.24], "mean_tensile_surface_stress_averaged_over_directions_N_per_m": 0.2, "outer_atoms_move_out_from_slab_middle_A": [{"Ti": -0.15, "O": -0.04}, {"Ti": -0.21}]}, "ground_state": {"method": "r²SCAN", "program": "dft", "energy_above_hull_meV_per_atom": 42, "magnetic_order": "none"}, "notes_on_the_results": {"notes": ["The cut breaks 51.0 Ti–Ti (2.89 to 3.05 Å), 12.1 Ti–O (2.10 to 2.14 Å) and 9.4 Ti–N (2.05 to 2.13 Å) bonds per nm², for the two new faces together.", "Another cut of this face gives 2.4 J/m², as the mean of its two sides."]}, "run_times": {"this_property": ["The learned potential PET-OMat, first guess at the structure, which DFT may not use (30 atoms): 10 s on 4 vCPUs (Intel Xeon).", "The learned potential PET-OMat, screening and relaxations of candidate slabs, 4 runs: from 50 s (at most 112 atoms, 1 face) to 3.4 min (at most 200 atoms, 8 faces) on 16 vCPUs, summing to 8.7 min.", "r²SCAN relaxation in a fixed cell, 2 runs (150 atoms, 15 k-points, cell with vacuum): 13 s (8 steps) and 15 s (10 steps) on one H100 GPU.", "r²SCAN single point, 2 runs: 5.2 min (30 atoms, 812 k-points) and 6.6 min (150 atoms, 28 k-points, cell with vacuum) on 16 vCPUs.", "r²SCAN single point (150 atoms, 28 k-points, cell with vacuum): 10 s on one H100 GPU.", "r²SCAN relaxation in a fixed cell, 5 runs (cell with vacuum): from 21 s (30 atoms, 49 k-points, 7 steps) to 6.3 min (150 atoms, 15 k-points, 7 steps) on 16 vCPUs, summing to 18 min.", "r²SCAN single point, 7 runs: from 21 s (30 atoms, 605 k-points) to 3.9 min (90 atoms, 44 k-points, cell with vacuum) on 16 vCPUs, summing to 16 min.", "r²SCAN single point (30 atoms, 660 k-points): 6 s on one H100 GPU.", "Together these used 15 vCPU-hours and 44 s of an H100.", "These runs were for 7 cuts of its faces together."]}}